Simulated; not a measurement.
{"formula": "CaLaNi2Sb2", "space_group": "P6_3/mmc", "property": "plasma frequency and Fermi velocity", "method": {"name": "r²SCAN", "program": "The DFT code and BoltzTraP2 26.3.1", "known_error": "In our tests on 28 metals, its plasma frequencies missed the measured ones by 13% in the median and were mostly too high, most of all in the magnets Fe and FeSn, at 1.7 and 2.6 times the measured."}, "notes": ["BoltzTraP2 interpolated the bands from 455 irreducible k-points. The sums over the Fermi surface are at 300 K, without spin–orbit coupling. The plasma frequency is Drude's, unscreened. All electrons are taken to have one mean free path λ, which isn't calculated. Correlations that make electrons heavier are left out."], "structure": {"cell": {"a": 4.33, "c": 17.217}, "sites": [["Ca", "2a", 0, 0, 0], ["La", "2b", 0, 0, 0.25], ["Ni", "4f", "1/3", "2/3", 0.1278], ["Sb", "4f", "1/3", "2/3", 0.6211]], "relaxed_in": "r²SCAN", "starting_structure": "a calculated one, made by putting other elements into a structure from the Materials Project or the Crystallography Open Database and relaxing it with the learned potential PET-OMat"}, "values": {"plasma_frequency_eV": 3.24, "rms_fermi_velocity_1e5_m_per_s": 4.56, "resistivity_times_mean_free_path_1e-16_ohm_m2": 23.7, "lowest_plasma_frequency_eV": 1.26, "highest_plasma_frequency_eV": 3.86, "resistivity_times_mean_free_path_along_best_axis_1e-16_ohm_m2": 17.7, "resistivity_times_mean_free_path_along_worst_axis_1e-16_ohm_m2": 72.8}, "ground_state": {"method": "r²SCAN", "program": "dft", "energy_above_hull_meV_per_atom": 45, "magnetic_order": "none"}, "notes_on_the_results": {"notes": ["The plasma frequency is 3.86 eV in the ab plane and 1.26 along c, with a root mean square of 3.24. On their own k-mesh, these sums have 0.45 states per eV and atom at the Fermi level.", "The resistivity times λ is 17.7 × 10⁻¹⁶ Ω m² in the ab plane and 72.8 along c, with a harmonic mean of 23.7."]}, "run_times": {"this_property": ["r²SCAN single point with band energies (12 atoms, 243 k-points, bands at 32 k-points): 33 s on 4 vCPUs (Intel Xeon).", "r²SCAN single point with band energies, 6 runs (12 atoms, 243 k-points): from 8 s (bands at 192 k-points) to 47 s (bands at 320 k-points) on 16 vCPUs, summing to 2.5 min.", "BoltzTraP2, band interpolation and Boltzmann transport, 4 runs (12 atoms, 10 bands): from 4 s (32 irreducible k-points) to 8 s (455 irreducible k-points) on 4 vCPUs (AMD EPYC), summing to 23 s.", "Together these used 43 vCPU-minutes."]}}